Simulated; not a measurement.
{"formula": "NiPtF6", "space_group": "P-31c", "property": "electronic permittivity and Born charges", "method": {"name": "HSE06 perturbation theory, with the ions held, on the structure from r²SCAN+U (U = 2.4 eV on Ni), in its magnetic order", "program": "dft", "known_error": "In our tests of HSE06 on 15 magnetic insulators, beside four in which it gave no value or didn't finish, the electronic permittivity was typically 6% from the measured one, and no crystal's mean error was much over 10%, except in two compounds of Eu, whose values were 20 and 51% too high."}, "notes": ["The indices and the reflectance, at normal incidence, hold well below the gap and above the vibrations, and the polarisability is by Clausius and Mossotti's relation. A single permittivity is a mean over directions, and the single index and the reflectance follow from the mean electronic permittivity. The principal indices are listed lowest first, and the birefringence is their spread.", "Tensors have x along a and y in the plane of a and b, and a Born tensor is that of the atom at its site's listed position, with a row for each direction of the field.", "The structure's stability wasn't tested in HSE06.", "The values leave out spin–orbit coupling.", "The remaining notes are on the crystal's structure and ground state.", "In our tests on five chlorides and bromides, the gap in r²SCAN with a U was up to 1.5 eV too narrow. We have tested no fluoride, whose gap may be several eV too narrow.", "With spin–orbit coupling a gap in r²SCAN+U is usually too narrow, so it needn't be nearer the real one than the gap without.", "r²SCAN+U can choose the wrong magnetic order, or give one to a crystal that really has none."], "caution": "The crystal's structure or ground state is in some doubt; see the notes after the results.", "structure": {"cell": {"a": 4.856, "c": 9.187}, "sites": [["Ni", "2c", "1/3", "2/3", 0.25], ["Pt", "2b", 0, 0, 0], ["F", "12i", 0.0021, 0.3278, 0.1231]], "relaxed_in": "r²SCAN+U (U = 2.4 eV on Ni)", "starting_structure": "a calculated one from the Alexandria database"}, "values": {"electronic_permittivity": 2.93, "refractive_index": 1.71, "principal_refractive_indices": [1.699, 1.699, 1.734], "birefringence": 0.034, "reflectance_below_the_gap": 0.069, "electronic_polarisability_Å3_per_formula_unit": 8.76, "electronic_permittivity_tensor": [[2.89, 0, 0], [0, 2.89, 0], [0, 0, 3.01]], "born_charges_e": [{"site": "Ni", "mean": 2.48, "tensor": [[2.34, 0, 0], [0, 2.34, 0], [0, 0, 2.78]]}, {"site": "Pt", "mean": 3.36, "tensor": [[3.34, 0.3, 0], [-0.3, 3.34, 0], [0, 0, 3.41]]}, {"site": "F", "mean": -0.97, "tensor": [[-0.49, 0.24, 0.18], [0.19, -1.4, -0.78], [0.14, -0.77, -1.03]]}]}, "ground_state": {"method": "r²SCAN+U", "program": "dft", "energy_above_hull_meV_per_atom": 9, "magnetic_order": "ferromagnetic"}, "notes_on_the_results": {"notes": ["The remaining notes are on the crystal's structure and ground state.", "The crystal lies 9 meV per atom above another structure of this formula, a measured one (COD 1536617) in space group R-3."]}, "run_times": {"this_property": ["HSE06 single point (16 atoms, 32 k-points, spin-polarised): 37 s on 16 vCPUs (Intel Xeon).", "HSE06 DFPT permittivity and Born charges with their ground state (16 atoms, 32 k-points, further k-points of its own for the field's response, spin-polarised): 3.5 min on 32 vCPUs (Intel Xeon).", "Together these used 2.1 vCPU-hours."]}}